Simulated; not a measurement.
{"formula": "PbCrPaO6", "space_group": "P312", "property": "Bader charges", "method": {"name": "r²SCAN, with Bader's analysis of the density", "program": "our DFT code", "known_error": "In our tests on over 100 crystals, our DFT code's and VASP's mean charges of an element differed by 0.01 e in the median, and by about 0.3 e at most, in perchlorates, where our DFT code's match a calculation with all the electrons."}, "notes": ["A Bader charge is not an oxidation state: in a salt it's usually smaller, and in an alloy it also counts how the atoms share the space.", "Our own script averages the atoms' charges, and gives any maximum of the density on a bond between two like atoms of a non-metal or metalloid to those atoms.", "The values leave out spin–orbit coupling.", "The remaining notes are on the crystal's structure and ground state.", "Few compounds of Pa have been made, so a missing competing phase is likelier than usual.", "r²SCAN can choose the wrong magnetic order, or give one to a crystal that really has none."], "caution": "The crystal's structure or ground state is in some doubt; see the notes after the results.", "structure": {"cell": {"a": 5.294, "c": 4.787}, "sites": [["Pb", "1a", 0, 0, 0], ["Cr", "1c", "1/3", "2/3", 0], ["Pa", "1f", "2/3", "1/3", 0.5], ["O", "6l", 0.0188, 0.3586, 0.2353]], "relaxed_in": "r²SCAN", "starting_structure": "a calculated one from the Alexandria database"}, "values": {"mean_charges_e": {"Pb": 2.14, "Cr": 1.89, "Pa": 3.04, "O": -1.18}, "mean_basin_volumes_Å3": {"Pb": 13.6, "Cr": 7.7, "Pa": 16.0, "O": 13.2}}, "ground_state": {"method": "r²SCAN", "program": "our DFT code", "energy_above_hull_meV_per_atom": 175, "magnetic_order": "antiferromagnetic"}, "notes_on_the_results": {"notes": ["The remaining notes are on the crystal's structure and ground state.", "Without a U, the gap in r²SCAN of a compound with moments on an open d shell can be several times too narrow."]}, "run_times": {"this_property": ["Our DFT code, r²SCAN single point with Bader charges (18 atoms, 192 k-points, spin-polarised): 23 s on 16 vCPUs (AMD EPYC)."]}}